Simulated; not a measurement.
{"title": "Ga(CH₃)₃(g) + H* → Ga(CH₃)₂* + CH₄(g), at a surface Ge atom on H-covered Ge(001)-2×1", "sort": "exchange with a surface group", "process": "epitaxy on Ge from the vapour, or its doping, pretreatment or contamination", "equation": "Ga(CH₃)₃(g) + H* → Ga(CH₃)₂* + CH₄(g)", "surface": "H-covered Ge(001)-2×1: rows of dimers, eight to a cell. Each dangling bond bears H. The site is a surface Ge atom. In the equation, * marks a group on the surface.", "molecules": ["trimethylgallium"], "series": [{"series": "exchange with a surface group, as the reaction changes (crystal: Ge; face: (001)-2×1; cover of the other sites: H; at a surface Ge atom)", "what_changes": "the reaction", "here": "Ga(CH₃)₃(g) + H* → Ga(CH₃)₂* + CH₄(g)"}, {"series": "exchange with a surface group, as the crystal changes (reaction: Ga(CH₃)₃(g) + H* → Ga(CH₃)₂* + CH₄(g); face: (001)-2×1; cover of the other sites: H)", "what_changes": "the crystal", "here": "Ge, at a surface Ge atom"}, {"series": "exchange with a surface group, as the face changes (reaction: Ga(CH₃)₃(g) + H* → Ga(CH₃)₂* + CH₄(g); crystal: Ge; cover of the other sites: H; at a surface Ge atom)", "what_changes": "the face", "here": "(001)-2×1"}, {"series": "exchange with a surface group, as the site's atoms change (reaction: Ga(CH₃)₃(g) + H* → Ga(CH₃)₂* + CH₄(g); crystal: Ge; face: (001)-2×1; cover of the other sites: H)", "what_changes": "the site's atoms", "here": "at a surface Ge atom"}], "method": {"slab": "The slab has 7 atomic layers, and was built at the bulk's r²SCAN+rVV10 lattice constants. Its lowest two layers are held, as is the underside's ending of H. The top's reconstruction and cover were chosen, and weren't tested against others. For this record DFT relaxed all but the 64 held atoms of the slab's 160 (Ge₁₁₂H₄₈), in a periodic cell of 16.00 by 16.00 Å at 90° (2.56 nm²) that is 27.5 Å high.", "dft": "Plane-wave PAW DFT in our DFT code, with a cutoff of 510 eV (around which the plane waves fade out), the single k-point (0.25, 0.25), Gaussian smearing of 0.02 eV and a dipole correction. Each gas is one molecule in a box, at the same cutoff. Structures were converged on r²SCAN+rVV10's own forces, to 0.03 eV/Å unless a doubt says otherwise, by our optimiser, in which a learned potential only chooses the next point. Each energy is then a single point with a search for lower electronic states, magnetic ones included. The values in HSE06-D3(BJ), rev-vdW-DF2, RPBE and ωB97M-V are such single points on r²SCAN+rVV10's structures, and not those methods' own minima or saddles. RPBE has no dispersion term, so can put a state that dispersion binds, as it does a large adsorbed molecule, far too high.", "search": "Paths were searched with the potential PET-MAD (PET-MAD-S 1.6, learned from r²SCAN without spin), with D3(BJ) added. From 1 choice of reacting atoms it relaxed 112 poses with the bonds half made, tried to climb from 16 of them to saddles, and drove the bonds from 10 other starts, and found 10 paths, repeats included. 2 of the lowest paths were then tried in DFT. The record gives one that runs downhill from the gas if there is one, and otherwise the lowest, preferring those without side reactions. Each saddle has a negative curvature in DFT, and was followed down on both sides. A lower path, or another reaction altogether, may exist. Any barrier between the gas and the path's start wasn't searched for in DFT.", "clusters": "A value “on a cluster” is the slab's in ωB97M-V, plus the named method's less ωB97M-V's on C3H19GaGe4, which is cut from each structure around the reacting atoms, with H on its 8 cut bonds. A gas is its own cluster. Those runs are our DFT code's, all-electron and scalar-relativistic, with the functionals in x2c-TZVPPall with added diffuse functions, and with no counterpoise correction. CCSD(T) is on restricted Hartree–Fock orbitals, with a frozen core and frozen natural orbitals, in x2c-TZVPPall, and MP2 adds the step to x2c-QZVPPall with diffuse functions, without extrapolating. Whatever the cluster leaves out, such as most of a molecule's binding by dispersion, stays the hybrid's. As a test of the cut, the change from r²SCAN+rVV10 to ωB97M-V in the barrier differs by 0.03 eV between cluster and slab, or 3% of that value.", "zero_point_terms": "They are harmonic, from the vibrations of 19 atoms at and around the reacting bonds, with all the others held. Each is for r²SCAN+rVV10's own states, and needn't suit a method whose value is between others.", "warnings": "The optimiser's points go through the program's interface for dynamics, which can warn of a trajectory's energy whenever the search jumps to an unrelated structure. A real change of electronic state at a given structure shows against its single point, and is then listed as a doubt."}, "known_errors": ["This sort of step hasn't been checked against measurements. Where 17 of our saddles' energies from the gas were set against experiments, mostly for small molecules on silicon and metals, r²SCAN+rVV10 was off by 0.38 eV on average (70% of their mean size), and too low in 16. On the same structures the error was 0.30 eV (55%) in rev-vdW-DF2, 0.28 eV (51%) in RPBE.", "In 94 random steps of this kind, a second search with two to four times the tries found a path more than 0.1 eV lower, or one with no barrier, in 6, where barriers averaged 1.0 eV. Six slower ones hadn't ended, and neither search can find a mechanism that wasn't among its routes.", "On our structures, mostly of non-metals, VASP's single points repeated 133 of r²SCAN+rVV10's barriers to 0.008 eV on average (1% of their mean size), and 159 reaction energies to 0.012 eV (1%). A finer k-mesh moved such values by under 0.01 eV on average (under 1%), and by 0.17 eV at most.", "Energies are electronic ones, extrapolated to no smearing, with no zero-point, thermal or entropy terms and no spin–orbit coupling. They hold for this slab and coverage, and the slab's size wasn't varied for this case."], "reacting_bonds": {"site_and_mechanism": "the two bonds swap partners", "bonds_to_form": ["Ga161–Ge11", "C162–H159"], "bonds_to_break": ["Ga161–C162", "Ge11–H159"]}, "outcome": "One saddle was found on the path.", "values": [{"quantity": "barrier", "definition": "The energy of the saddle less that of the path's start.", "eV": {"r²SCAN+rVV10": 0.85, "CCSD(T) on a cluster": 1.11, "HSE06-D3(BJ)": 0.9, "rev-vdW-DF2": 0.79, "RPBE": 0.92, "ωB97M-V": 1.18}, "agreement": "The slab's 4 methods with dispersion span 0.39 eV, or 46% of r²SCAN+rVV10's value.", "zero_point_term_to_add_eV": {"r²SCAN+rVV10": 0.0}}, {"quantity": "saddle's energy from the gas", "definition": "The energy of the saddle less that of the reactants apart. It's negative where the saddle lies below the gas's level.", "eV": {"r²SCAN+rVV10": 0.38, "CCSD(T) on a cluster": 0.6, "HSE06-D3(BJ)": 0.32, "rev-vdW-DF2": 0.39, "RPBE": 1.19, "ωB97M-V": 0.69}, "agreement": "The slab's 4 methods with dispersion agree on the sign, and span 0.37 eV, or 97% of r²SCAN+rVV10's value. RPBE, without dispersion, has the same sign as r²SCAN+rVV10.", "zero_point_term_to_add_eV": {"r²SCAN+rVV10": 0.02}}, {"quantity": "reverse barrier", "definition": "The energy of the saddle less that of the path's end.", "eV": {"r²SCAN+rVV10": 1.71, "CCSD(T) on a cluster": 1.96, "HSE06-D3(BJ)": 1.8, "rev-vdW-DF2": 1.68, "RPBE": 1.8, "ωB97M-V": 1.99}, "agreement": "The slab's 4 methods with dispersion span 0.31 eV, or 18% of r²SCAN+rVV10's value.", "zero_point_term_to_add_eV": {"r²SCAN+rVV10": -0.11}}, {"quantity": "largest rise", "definition": "Each method's own largest rise from one state to a later one, between the reactants and the products, among the states that it calculated. In r²SCAN+rVV10 it's from the path's start to the saddle.", "eV": {"r²SCAN+rVV10": 0.85, "CCSD(T) on a cluster": 1.11, "HSE06-D3(BJ)": 0.9, "rev-vdW-DF2": 0.79, "RPBE": 1.19, "ωB97M-V": 1.18}, "agreement": "The slab's 4 methods with dispersion span 0.39 eV, or 46% of r²SCAN+rVV10's value.", "zero_point_term_to_add_eV": {"r²SCAN+rVV10": 0.0}}, {"quantity": "adsorption energy", "definition": "The energy of the path's start less that of the reactants apart. It's negative where the gas binds, before it reacts. Only places near the reacting sites were searched.", "eV": {"r²SCAN+rVV10": -0.47, "CCSD(T) on a cluster": -0.51, "HSE06-D3(BJ)": -0.58, "rev-vdW-DF2": -0.41, "RPBE": 0.27, "ωB97M-V": -0.49}, "agreement": "The slab's 4 methods with dispersion agree on the sign, and span 0.17 eV, or 36% of r²SCAN+rVV10's value. RPBE, without dispersion, has the opposite sign to r²SCAN+rVV10.", "zero_point_term_to_add_eV": {"r²SCAN+rVV10": 0.02}}, {"quantity": "reaction energy", "definition": "The energy of the products apart less that of the reactants apart. It's negative where the step releases energy. The surface after was relaxed from this path's end, and may not be in its lowest form.", "eV": {"r²SCAN+rVV10": -1.14, "CCSD(T) on a cluster": -1.15, "HSE06-D3(BJ)": -1.28, "rev-vdW-DF2": -1.16, "RPBE": -0.84, "ωB97M-V": -1.08}, "agreement": "The slab's 4 methods with dispersion agree on the sign, and span 0.20 eV, or 18% of r²SCAN+rVV10's value. RPBE, without dispersion, has the same sign as r²SCAN+rVV10.", "zero_point_term_to_add_eV": {"r²SCAN+rVV10": 0.08}}, {"quantity": "reaction energy before anything leaves", "definition": "The energy of the path's end less that of the reactants apart.", "eV": {"r²SCAN+rVV10": -1.33, "CCSD(T) on a cluster": -1.36, "HSE06-D3(BJ)": -1.47, "rev-vdW-DF2": -1.29, "RPBE": -0.61, "ωB97M-V": -1.3}, "agreement": "The slab's 4 methods with dispersion agree on the sign, and span 0.18 eV, or 14% of r²SCAN+rVV10's value. RPBE, without dispersion, has the same sign as r²SCAN+rVV10.", "zero_point_term_to_add_eV": {"r²SCAN+rVV10": 0.13}}, {"quantity": "desorption energy of what leaves", "definition": "The energy of the products apart less that of the path's end. It includes the surface's relaxation afterwards, and no barrier to it was searched for.", "eV": {"r²SCAN+rVV10": 0.19, "CCSD(T) on a cluster": 0.21, "HSE06-D3(BJ)": 0.19, "rev-vdW-DF2": 0.13, "RPBE": -0.23, "ωB97M-V": 0.22}, "agreement": "The slab's 4 methods with dispersion agree on the sign, and span 0.09 eV, or 47% of r²SCAN+rVV10's value. RPBE, without dispersion, has the opposite sign to r²SCAN+rVV10.", "zero_point_term_to_add_eV": {"r²SCAN+rVV10": -0.05}}], "rate_constants": {"about": "log₁₀ of rates in s⁻¹ over one saddle at one site, by harmonic transition-state theory. Each takes its method's energies, and r²SCAN+rVV10's quantum vibrations of the atoms that the zero-point terms cover, with those under 50 cm⁻¹ raised to that. The spread is that of the methods with dispersion. It isn't the whole error, since tunnelling, other paths, anharmonic motion and the other atoms' entropy are left out. None is given where a barrier is too low for the theory, or from a molecule that the method binds by under 3kT. They haven't been checked against measurements, and aren't rates of growth or etching.", "tables": [{"of": "From the gas over the saddle. It's for a free site and an ideal gas at 1 Torr, and holds while adsorbed molecules mostly desorb again. None is given where they would mostly fill the site.", "rates": [{"celsius": 300, "log10_per_second": {"r²SCAN+rVV10": -3.2, "CCSD(T) on a cluster": -5.1, "HSE06-D3(BJ)": -2.7, "rev-vdW-DF2": -3.2, "RPBE": -10.3, "ωB97M-V": -5.9}, "spread_in_decades": 3.2}, {"celsius": 400, "log10_per_second": {"r²SCAN+rVV10": -2.5, "CCSD(T) on a cluster": -4.2, "HSE06-D3(BJ)": -2.1, "rev-vdW-DF2": -2.6, "RPBE": -8.6, "ωB97M-V": -4.9}, "spread_in_decades": 2.8}, {"celsius": 500, "log10_per_second": {"r²SCAN+rVV10": -2.1, "CCSD(T) on a cluster": -3.5, "HSE06-D3(BJ)": -1.7, "rev-vdW-DF2": -2.1, "RPBE": -7.3, "ωB97M-V": -4.1}, "spread_in_decades": 2.4}]}, {"of": "From the path's start over the saddle. The molecule can desorb instead, so this doesn't rank gases by how readily they react.", "rates": [{"celsius": 300, "log10_per_second": {"r²SCAN+rVV10": 4.4, "CCSD(T) on a cluster": 2.1, "HSE06-D3(BJ)": 3.9, "rev-vdW-DF2": 4.9, "RPBE": null, "ωB97M-V": 1.5}, "spread_in_decades": 3.4}, {"celsius": 400, "log10_per_second": {"r²SCAN+rVV10": 5.5, "CCSD(T) on a cluster": 3.5, "HSE06-D3(BJ)": 5.1, "rev-vdW-DF2": 5.9, "RPBE": null, "ωB97M-V": 3.0}, "spread_in_decades": 2.9}, {"celsius": 500, "log10_per_second": {"r²SCAN+rVV10": 6.3, "CCSD(T) on a cluster": 4.6, "HSE06-D3(BJ)": 6.0, "rev-vdW-DF2": 6.7, "RPBE": null, "ωB97M-V": 4.2}, "spread_in_decades": 2.5}]}, {"of": "Backwards from the path's end over the saddle. The molecule can desorb instead, so this doesn't rank gases by how readily they react.", "rates": [{"celsius": 300, "log10_per_second": {"r²SCAN+rVV10": null, "CCSD(T) on a cluster": -4.8, "HSE06-D3(BJ)": null, "rev-vdW-DF2": null, "RPBE": null, "ωB97M-V": -5.1}}]}]}, "states": {"about": "All of these are r²SCAN+rVV10's, unless a key names another method. An atom's number is its place in the cell, and a bonded neighbour is any atom within about 1.3 times the sum of the covalent radii, which at a saddle can be a mere contact. Energies count from the surface before the step, with any arriving gas far away. An imaginary wavenumber is from DFT's curvature along a direction that the optimiser's model gave, so its size is a lower limit. Stiff vibrations are the harmonic ones above 1300 cm⁻¹, of the atoms around the reacting bonds alone. Bader's charges are left out where their basins were doubtful, and on a slab with covalent bonds between like atoms, where their signs can mislead. Löwdin's are on another scale, and are too positive by the electrons that their orbitals miss, as their mean shows. A slab's gap and edges are those of the whole thin slab at its k-points, surface states and underside included, so they aren't the material's own. Those points omit Γ, so they can overstate even the slab's gap, and serve only to compare states. Where a molecule has no bound empty level, its LUMO is a state of its box. The dipole is the whole cell's, and is positive where its positive end is on top.", "in_order": [{"state": "the surface before the step", "is": "a minimum", "lengths_Å": {"Ge11–H159": 1.54}, "stiff_vibrations_per_cm": [2048, 2054], "bonded_neighbours_Å": {"Ge11": "H159 1.54, Ge23 2.45, Ge27 2.45, Ge12 2.50", "H159": "Ge11 1.54"}, "loewdin_charges_e": {"Ge11": 0.1, "H159": -0.02, "mean of all atoms": 0.03}, "gap_eV": {"r²SCAN+rVV10": 1.78, "HSE06-D3(BJ)": 2.17}, "band_edges_from_the_vacuum_eV": {"r²SCAN+rVV10": {"highest_filled": -5.12, "lowest_empty": -3.34}, "HSE06-D3(BJ)": {"highest_filled": -5.29, "lowest_empty": -3.12}}, "dipole_e_Å": 0.2}, {"state": "the arriving gas", "is": "a molecule of GaC₃H₉", "lengths_Å": {"Ga161–C162": 1.96}, "bonded_neighbours_Å": {"Ga161": "C166 1.96, C162 1.96, C170 1.96", "C162": "H164 1.09, H165 1.09, H163 1.09, Ga161 1.96"}, "loewdin_charges_e": {"Ga161": 0.96, "C162": -0.8, "mean of all atoms": 0.03}, "homo_lumo_gap_eV": {"r²SCAN+rVV10": 5.45, "HSE06-D3(BJ)": 6.18}}, {"state": "the path's start", "is": "a minimum", "energy_eV": -0.47, "lengths_Å": {"Ga161–Ge11": 3.5, "C162–H159": 2.8, "Ga161–C162": 1.97, "Ge11–H159": 1.56}, "bonded_neighbours_Å": {"Ge11": "H159 1.56, Ge27 2.44, Ge23 2.45, Ge12 2.49", "H159": "Ge11 1.56", "Ga161": "C166 1.97, C162 1.97, C170 1.97", "C162": "H164 1.09, H165 1.09, H163 1.09, Ga161 1.97"}, "loewdin_charges_e": {"Ge11": 0.14, "H159": -0.05, "Ga161": 0.84, "C162": -0.78, "mean of all atoms": 0.03}, "gap_eV": {"r²SCAN+rVV10": 1.78, "HSE06-D3(BJ)": 2.17}, "dipole_e_Å": 0.08}, {"state": "the saddle", "is": "a saddle", "energy_eV": 0.38, "lengths_Å": {"Ga161–Ge11": 2.76, "C162–H159": 1.58, "Ga161–C162": 2.16, "Ge11–H159": 1.87}, "angles_deg": {"C162–Ga161–Ge11": 88, "H159–Ge11–Ga161": 38, "Ga161–C162–H159": 52, "Ge11–H159–C162": 177}, "imaginary_wavenumber_per_cm": 1049, "bonded_neighbours_Å": {"Ge11": "H159 1.87, Ge23 2.46, Ge27 2.47, Ge12 2.51, Ga161 2.76", "H159": "Ga161 1.72, Ge11 1.87", "Ga161": "H159 1.72, C166 1.95, C170 1.95, C162 2.16, Ge11 2.76", "C162": "H164 1.09, H165 1.09, H163 1.10, Ga161 2.16"}, "loewdin_charges_e": {"Ge11": -0.05, "H159": 0.14, "Ga161": 0.75, "C162": -0.71, "mean of all atoms": 0.03}, "gap_eV": {"r²SCAN+rVV10": 1.76, "HSE06-D3(BJ)": 2.15}, "dipole_e_Å": 0.45}, {"state": "the path's end", "is": "a minimum", "energy_eV": -1.33, "lengths_Å": {"Ga161–Ge11": 2.45, "C162–H159": 1.09, "Ga161–C162": 3.08, "Ge11–H159": 3.3}, "bonded_neighbours_Å": {"Ge11": "Ga161 2.45, Ge23 2.46, Ge27 2.47, Ge12 2.51", "H159": "C162 1.09", "Ga161": "C166 1.95, C170 1.96, Ge11 2.45", "C162": "H164 1.09, H165 1.09, H163 1.09, H159 1.09"}, "loewdin_charges_e": {"Ge11": -0.09, "H159": 0.18, "Ga161": 0.7, "C162": -0.62, "mean of all atoms": 0.03}, "gap_eV": {"r²SCAN+rVV10": 1.76, "HSE06-D3(BJ)": 2.15}, "dipole_e_Å": 0.45}, {"state": "the surface after the step", "is": "a minimum", "lengths_Å": {"Ga161–Ge11": 2.43}, "bonded_neighbours_Å": {"Ge11": "Ga161 2.43, Ge23 2.45, Ge27 2.47, Ge12 2.51", "Ga161": "C166 1.95, C170 1.96, Ge11 2.43"}, "loewdin_charges_e": {"Ge11": -0.09, "Ga161": 0.72, "mean of all atoms": 0.03}, "gap_eV": {"r²SCAN+rVV10": 1.77, "HSE06-D3(BJ)": 2.16}, "band_edges_from_the_vacuum_eV": {"r²SCAN+rVV10": {"highest_filled": -4.96, "lowest_empty": -3.19}, "HSE06-D3(BJ)": {"highest_filled": -5.14, "lowest_empty": -2.98}}, "dipole_e_Å": 0.42}, {"state": "the leaving gas", "is": "a molecule of CH₄", "lengths_Å": {"C162–H159": 1.09}, "bonded_neighbours_Å": {"H159": "C162 1.09", "C162": "H165 1.09, H164 1.09, H159 1.09, H163 1.09"}, "loewdin_charges_e": {"H159": 0.21, "C162": -0.65, "mean of all atoms": 0.04}, "homo_lumo_gap_eV": {"r²SCAN+rVV10": 9.73, "HSE06-D3(BJ)": 10.18}}]}, "structures": {"about": "Positions in Å of the reacting groups and the atoms that hold them, with the vacuum along +z. The slab is periodic in its plane, so two bonded atoms may be printed a cell apart. The minima and saddles are r²SCAN+rVV10's.", "the path's start": "Ge11 8.77 8.01 15.28; Ge12 11.26 8.00 15.33; Ge23 8.11 5.98 14.08; Ge27 8.11 10.02 14.05; H159 8.22 8.09 16.73; Ga161 7.44 7.12 18.39; C162 6.87 8.88 19.05; H163 6.38 8.76 20.02; H164 7.71 9.57 19.18; H165 6.14 9.34 18.37; C166 9.20 6.38 18.88; H167 9.12 5.80 19.80; H168 9.59 5.71 18.11; H169 9.93 7.18 19.05; C170 6.07 5.97 17.56; H171 6.01 6.16 16.48; H172 6.27 4.90 17.69; H173 5.08 6.19 17.97", "the saddle": "Ge11 8.73 7.99 15.43; Ge12 11.24 8.00 15.34; Ge23 8.12 6.02 14.08; Ge27 8.12 9.97 14.08; H159 7.95 8.61 17.00; Ga161 7.81 7.15 17.88; C162 7.26 9.19 18.30; H163 6.89 8.93 19.30; H164 8.05 9.94 18.42; H165 6.43 9.61 17.73; C166 9.45 6.70 18.83; H167 9.23 6.49 19.87; H168 9.93 5.82 18.40; H169 10.16 7.53 18.78; C170 6.16 6.18 17.49; H171 5.78 6.44 16.51; H172 6.32 5.10 17.52; H173 5.39 6.44 18.23", "the path's end": "Ge11 8.71 7.98 15.43; Ge12 11.22 8.00 15.34; Ge23 8.13 6.03 14.05; Ge27 8.12 9.97 14.09; H159 6.51 9.71 17.17; Ga161 7.81 7.56 17.66; C162 6.04 10.04 18.10; H163 5.89 9.20 18.79; H164 6.67 10.79 18.57; H165 5.07 10.46 17.85; C166 8.81 8.16 19.22; H167 8.22 8.11 20.13; H168 9.69 7.52 19.34; H169 9.18 9.18 19.08; C170 6.27 6.34 17.73; H171 5.80 6.22 16.75; H172 6.62 5.36 18.06; H173 5.52 6.69 18.44"}, "run_times": ["relaxations with the learned potential PET-MAD and D3(BJ) (160 atoms): 31 s on 8 vCPUs (AMD EPYC).", "search for the step's paths with the learned potential PET-MAD and D3(BJ) (173 atoms): 2,384 s on 16 vCPUs (AMD EPYC).", "r²SCAN+rVV10 relaxation in our DFT code, with the learned potential PET-MAD choosing the steps, 4 runs (160 to 173 atoms): 102 to 361 s each on 16 vCPUs (AMD EPYC).", "r²SCAN+rVV10 single point in our DFT code, with a search for lower electronic states, 7 runs (160 to 173 atoms): 247 to 881 s each on 16 vCPUs (AMD EPYC, Intel Xeon).", "r²SCAN+rVV10 relaxation of a molecule in our DFT code, with the learned potential PET-MAD choosing the steps, 2 runs (5 to 13 atoms): 19 to 28 s each on 8 vCPUs (AMD EPYC, Intel Xeon).", "r²SCAN+rVV10 single point of a molecule in our DFT code, with a search for lower electronic states, 2 runs (5 to 13 atoms): 18 to 30 s each on 8 vCPUs (AMD EPYC).", "r²SCAN+rVV10 search for saddles and their ends in our DFT code, with the learned potential PET-MAD choosing the steps (173 atoms): 1,701 s on 16 vCPUs (AMD EPYC).", "rev-vdW-DF2 single point of a molecule in our DFT code, with a search for lower electronic states, 2 runs (5 to 13 atoms): 12 to 15 s each on 8 vCPUs (AMD EPYC).", "RPBE single point of a molecule in our DFT code, with a search for lower electronic states, 2 runs (5 to 13 atoms): 7 to 14 s each on 8 vCPUs (AMD EPYC).", "HSE06-D3(BJ) single point of a molecule in our DFT code, with a search for lower electronic states, 2 runs (5 to 13 atoms): 19 to 25 s each on 8 vCPUs (AMD EPYC, AMD EPYC 9755).", "ωB97M-V single point of a molecule in our DFT code, with a search for lower electronic states, 2 runs (5 to 13 atoms): 55 to 66 s each on 8 vCPUs (AMD EPYC, AMD EPYC 9755).", "rev-vdW-DF2 single point in our DFT code, with a search for lower electronic states (160 atoms): 142 s on 16 vCPUs (AMD EPYC).", "RPBE single point in our DFT code, with a search for lower electronic states (160 atoms): 141 s on 16 vCPUs (AMD EPYC).", "HSE06-D3(BJ) single point in our DFT code, with a search for lower electronic states (160 atoms): 40 s on one H200.", "ωB97M-V single point in our DFT code, with a search for lower electronic states (160 atoms): 113 s on one H200.", "rev-vdW-DF2 single points on 4 structures in our DFT code, with a search for lower electronic states (173 atoms): 838 s on 16 vCPUs (AMD EPYC).", "RPBE single points on 4 structures in our DFT code, with a search for lower electronic states (173 atoms): 1,050 s on 16 vCPUs (Intel Xeon 6975P-C).", "HSE06-D3(BJ) single points on 4 structures in our DFT code, with a search for lower electronic states (173 atoms): 171 s on one H100.", "ωB97M-V single points on 4 structures in our DFT code, with a search for lower electronic states (173 atoms): 537 s on one H100.", "r²SCAN+rVV10 force constants by finite differences in our DFT code, 5 runs (160 to 173 atoms): 910 to 3,785 s each on 16 vCPUs (AMD EPYC).", "r²SCAN+rVV10 force constants by finite differences in our DFT code, 2 runs (5 to 13 atoms): 118 to 217 s each on 8 vCPUs (AMD EPYC, AMD EPYC 9755).", "single points of a molecule or a capped cluster in HSE06-D3(BJ), ωB97M-V, r²SCAN+rVV10, in a triple-zeta basis, in our DFT code, 7 runs (5 to 27 atoms): 3 to 95 s each on 8 vCPUs (AMD EPYC, AMD EPYC 9755).", "CCSD(T) of a molecule or a capped cluster in a triple-zeta basis, with MP2 in a quadruple-zeta one, in our DFT code (14 atoms): 45 s on 16 vCPUs (AMD EPYC).", "CCSD(T) of a molecule or a capped cluster in a triple-zeta basis, with MP2 in a quadruple-zeta one, in our DFT code, 2 runs (5 to 13 atoms): 3 to 70 s each on 8 vCPUs (AMD EPYC, AMD EPYC 9755).", "CCSD(T) of a molecule or a capped cluster in a triple-zeta basis, with MP2 in a quadruple-zeta one, in our DFT code, 4 runs (22 to 27 atoms): 83 to 181 s each on 32 vCPUs (AMD EPYC)."]}